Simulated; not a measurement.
{"formula": "Ba2HfP2N6", "space_group": "R-3m", "property": "orbital make-up of the electronic states", "method": {"name": "r²SCAN, with Löwdin's projections of the states", "program": "our DFT code", "known_error": "In our tests on 61 crystals, our DFT code and VASP agreed within 0.05 eV on a centre and 1 point on a share nine times in ten, but another choice of orbitals often changes a share by 10 to 60% of itself, and typically moves a centre by 0.1 eV, or by 0.3 for an early metal's d and 0.7 for a metal's p."}, "notes": ["Our DFT code projects the states on free atoms' orbitals, made orthogonal by Löwdin's method, and our own script averages over energy, so counts and shares are approximate.", "A shell's centre is the mean energy of the middle 80% of its filled states, over all its element's atoms, and its marks are the means around their 10% and 90% points. Its count includes its share of the bonds, so a formally empty shell has one too.", "What a shell has below the lowest energy that is counted, as in the 2s bands of N, O and F, is left out, so its count can be short.", "Energies are from the valence-band top, and states are counted down to −12 eV, or −17 for Ba 5p. A shell may have gaps between its marks, so its centre is a mean and needn't be a level. Weight in a distant band can pull a mark far out, and the centre too.", "The shares of the highest filled and the lowest empty state are means over any states that are degenerate with them. Those within 0.3 eV can differ, since a flatter band nearby can outweigh that state.", "The rest of the states lies in shells that aren't named, such as most elements' outer s, or in no orbital, as between the atoms. Most metals' empty p shells aren't projected on, so their neighbours' counts and shares take in part of that weight.", "The empty d shell of Ba is projected on for the shares, and not for the counts.", "The d shell of Ba is wide enough to take in part of the neighbours' states, so its weight in the filled states can be too high.", "These states are calculated without spin–orbit coupling, which would split Ba 5p and Hf 5d.", "The remaining notes are on the crystal's structure and ground state.", "The gap in r²SCAN is typically 20 to 30% too narrow, by our tests."], "values": {"filled_shells": {"Ba 5p": {"electrons_per_atom": 5.9, "centre_eV": -12.35, "lower_mark_eV": -12.7, "upper_mark_eV": -11.3}, "Hf 5d": {"electrons_per_atom": 2.0, "centre_eV": -4.31, "lower_mark_eV": -7.3, "upper_mark_eV": -2.1}, "P 3p": {"electrons_per_atom": 1.5, "centre_eV": -5.21, "lower_mark_eV": -6.1, "upper_mark_eV": -3.6}, "N 2p": {"electrons_per_atom": 4.3, "centre_eV": -3.19, "lower_mark_eV": -6.3, "upper_mark_eV": -1.2}}, "shares_within_0.3_eV_of_the_valence_band_top_percent": {"N 2p": 96, "Ba 5d": 2, "the rest": 2}, "shares_within_0.3_eV_of_the_conduction_band_bottom_percent": {"Hf 5d": 37, "P 3p": 31, "N 2p": 16, "Ba 5d": 9, "the rest": 7}, "shares_of_the_highest_filled_state_percent": {"N 2p": 98, "the rest": 2}, "shares_of_the_lowest_empty_state_percent": {"Hf 5d": 40, "P 3p": 32, "N 2p": 16, "Ba 5d": 6, "the rest": 6}}, "structure": {"cell": {"a": 5.705, "c": 17.565}, "sites": [["Ba", "6c", 0, 0, 0.2169], ["Hf", "3a", 0, 0, 0], ["P", "6c", 0, 0, 0.4084], ["N", "18h", 0.1589, 0.8411, 0.5909]], "relaxed_in": "r²SCAN", "starting_structure": "a calculated one from the Alexandria database"}, "ground_state": {"method": "r²SCAN", "program": "our DFT code", "energy_above_hull_meV_per_atom": 96, "magnetic_order": "none"}, "notes_on_the_results": {"notes": ["The highest energy at which Ba 5p holds most of the states is −11.88 eV, with no empty range between that and the next filled states."]}, "run_times": {"this_property": ["Our DFT code, r²SCAN single point with density of states, 2 runs (11 atoms, 6×6×6 k-mesh, 12×12×12 k-mesh for the density of states): 13 to 15 s each on 16 vCPUs (AMD EPYC).", "Of these, the runs added for the analysis of the shells (methods run: r²SCAN) used 4.0 vCPU-minutes.", "Of these, the runs added for the analysis of the band edges (methods run: r²SCAN) used 3.5 vCPU-minutes.", "A calculation may also rest on runs that weren't added for it."]}}